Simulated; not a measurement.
{"formula": "Ta4Zn5", "space_group": "I4/mmm", "property": "orbital make-up of the electronic states", "method": {"name": "r²SCAN, with Löwdin's projections of the states", "program": "our DFT code", "known_error": "In our tests on 61 crystals, our DFT code and VASP agreed within 0.05 eV on a centre and 1 point on a share nine times in ten, but another choice of orbitals often changes a share by 10 to 60% of itself, and typically moves a centre by 0.1 eV, or by 0.3 for an early metal's d and 0.7 for a metal's p."}, "notes": ["Our DFT code projects the states on free atoms' orbitals, made orthogonal by Löwdin's method, and our own script averages over energy, so counts and shares are approximate.", "A shell's centre is the mean energy of the middle 80% of its filled states, over all its element's atoms, and its marks are the means around their 10% and 90% points. Its count includes its share of the bonds, so a formally empty shell has one too.", "In our tests against measurement (in arXiv:1505.05245 and arXiv:2007.11150), r²SCAN put the d states of Zn and Cd 1.6 to 3.2 eV too high.", "Energies are from the Fermi level, and states are counted down to −17 eV. A shell may have gaps between its marks, so its centre is a mean and needn't be a level. Weight in a distant band can pull a mark far out, and the centre too.", "Densities of states are of both spins, and are converged to about 5%, except beside narrow peaks and in dips. Those at the Fermi level are averaged over about 0.1 eV, so beside a steep edge they take in its tail.", "The rest of the states lies in shells that aren't named, such as most elements' outer s, or in no orbital, as between the atoms. Most metals' empty p shells aren't projected on, so their neighbours' counts and shares take in part of that weight.", "These states are calculated without spin–orbit coupling, which would split Ta 5d."], "structure": {"cell": {"a": 9.084, "c": 3.476}, "sites": [["Ta", "8i", 0.3293, 0, 0], ["Zn", "2a", 0, 0, 0], ["Zn", "8h", 0.3292, 0.3292, 0]], "relaxed_in": "r²SCAN", "starting_structure": "a calculated one from the Open Quantum Materials Database"}, "values": {"filled_shells": {"Ta 5d": {"electrons_per_atom": 4.4, "centre_eV": -2.11, "lower_mark_eV": -5.1, "upper_mark_eV": -0.6}, "Zn 3d": {"electrons_per_atom": 9.9, "centre_eV": -7.33, "lower_mark_eV": -7.7, "upper_mark_eV": -6.9}}, "states_at_the_fermi_level_per_eV_per_atom": 0.43, "mean_states_per_eV_per_atom_in_ranges_from_the_fermi_level": {"−1.5 to 0 eV": 0.68, "−0.3 to 0 eV": 0.43, "0 to 0.3 eV": 0.51, "0 to 1.5 eV": 0.37}, "shares_at_the_fermi_level_percent": {"Ta 5d": 76, "Zn 3d": 2, "the rest": 23}, "states_at_the_fermi_level_per_eV_per_atom_of_its_element": {"Ta 5d": 0.73, "Zn 3d": 0.014}}, "ground_state": {"method": "r²SCAN", "program": "our DFT code", "energy_above_hull_meV_per_atom": 91, "magnetic_order": "none"}, "notes_on_the_results": {"notes": ["Within 1.5 eV of the Fermi level the density of states, per eV and atom and averaged over about 0.1 eV, is highest (1.00) at −1.40 eV. It stays above half of that from −2.18 to −0.33 eV, which reaches beyond those 1.5 eV. Within 1.5 eV of the Fermi level it is lowest (0.27) at +1.05 eV."]}, "run_times": {"this_property": ["Our DFT code, r²SCAN single point with density of states (9 atoms, 11×11×11 k-mesh, 20×20×20 k-mesh for the density of states): 32 s on 16 vCPUs (AMD EPYC)."]}}